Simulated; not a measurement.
{"formula": "C18H13Cl2NO3", "space_group": "P-1", "property": "orbital make-up of the electronic states", "method": {"name": "r²SCAN+rVV10, with Löwdin's projections of the states", "program": "our DFT code", "known_error": "In our tests on 61 crystals, our DFT code and VASP agreed within 0.05 eV on a centre and 1 point on a share nine times in ten, but another choice of orbitals often changes a share by 10 to 60% of itself, and typically moves a centre by 0.1 eV, or by 0.3 for an early metal's d and 0.7 for a metal's p."}, "notes": ["Our DFT code projects the states on free atoms' orbitals, made orthogonal by Löwdin's method, and our own script averages over energy, so counts and shares are approximate.", "A shell's centre is the mean energy of the middle 80% of its filled states, over all its element's atoms, and its marks are the means around their 10% and 90% points. Its count includes its share of the bonds, so a formally empty shell has one too.", "What a shell has below the lowest energy that is counted, as in the 2s bands of N, O and F, is left out, so its count can be short.", "Energies are from the valence-band top, and states are counted down to −12 eV. A shell may have gaps between its marks, so its centre is a mean and needn't be a level. Weight in a distant band can pull a mark far out, and the centre too.", "The shares of the highest filled and the lowest empty state are means over any states that are degenerate with them. Those within 0.3 eV can differ, since a flatter band nearby can outweigh that state.", "The rest of the states lies in shells that aren't named, such as most elements' outer s, or in no orbital, as between the atoms.", "The remaining notes are on the crystal's structure and ground state.", "In a crystal of molecules, the gap in r²SCAN+rVV10 was typically 35 to 45% narrower than by G₀W₀ in our tests."], "structure": {"cell": {"a": 7.085, "b": 9.224, "c": 13.114, "alpha": 108.39, "beta": 91.65, "gamma": 108.6}, "sites": [["C", "2i", 0.0209, 0.1408, 0.418], ["C", "2i", 0.0192, 0.9666, 0.2345], ["C", "2i", 0.0124, 0.4516, 0.7314], ["C", "2i", 0.0944, 0.034, 0.3443], ["C", "2i", 0.0909, 0.5312, 0.8506], ["C", "2i", 0.1326, 0.9886, 0.8032], ["C", "2i", 0.1343, 0.8209, 0.6216], ["C", "2i", 0.2063, 0.0458, 0.9184], ["C", "2i", 0.213, 0.8844, 0.7307], ["C", "2i", 0.2245, 0.8037, 0.9732], ["C", "2i", 0.2534, 0.9748, 0.9886], ["C", "2i", 0.3198, 0.2251, 0.0803], ["C", "2i", 0.3873, 0.3853, 0.1627], ["C", "2i", 0.404, 0.5243, 0.1368], ["C", "2i", 0.4451, 0.4005, 0.2698], ["C", "2i", 0.4569, 0.3078, 0.6776], ["C", "2i", 0.4812, 0.6769, 0.2167], ["C", "2i", 0.4767, 0.4463, 0.6512], ["H", "2i", -0.0171, 0.4854, 0.9007], ["H", "2i", 0.0172, 0.6789, 0.2929], ["H", "2i", 0.0818, 0.1925, 0.5034], ["H", "2i", 0.0846, 0.8876, 0.1793], ["H", "2i", 0.1275, 0.5306, 0.2873], ["H", "2i", 0.1218, 0.5013, 0.6835], ["H", "2i", 0.2328, 0.5175, 0.8714], ["H", "2i", 0.3353, 0.8548, 0.7598], ["H", "2i", 0.3576, 0.5139, 0.0546], ["H", "2i", 0.3963, 0.1881, 0.6155], ["H", "2i", 0.4294, 0.2919, 0.2894], ["H", "2i", 0.4296, 0.4347, 0.5686], ["H", "2i", 0.4895, 0.7831, 0.196], ["O", "2i", 0.1249, 0.7035, 0.8758], ["O", "2i", 0.2456, 0.2059, 0.9775], ["O", "2i", 0.2814, 0.76, 0.0429], ["N", "2i", 0.3271, 0.0912, 0.0901], ["Cl", "2i", 0.23, 0.689, 0.5317], ["Cl", "2i", 0.2924, 0.9878, 0.3906]], "relaxed_in": "r²SCAN+rVV10", "starting_structure": "a measured one from the Crystallography Open Database"}, "values": {"filled_shells": {"C 2p": {"electrons_per_atom": 2.7, "centre_eV": -4.94, "lower_mark_eV": -9.4, "upper_mark_eV": -1.1}, "H 1s": {"electrons_per_atom": 0.7, "centre_eV": -5.41, "lower_mark_eV": -9.7, "upper_mark_eV": -2.8}, "O 2p": {"electrons_per_atom": 4.3, "centre_eV": -4.52, "lower_mark_eV": -8.6, "upper_mark_eV": -1.3}, "N 2p": {"electrons_per_atom": 3.5, "centre_eV": -3.61, "lower_mark_eV": -8.7, "upper_mark_eV": -1.4}, "Cl 3p": {"electrons_per_atom": 5.1, "centre_eV": -3.24, "lower_mark_eV": -6.5, "upper_mark_eV": -1.3}}, "shares_within_0.3_eV_of_the_valence_band_top_percent": {"C 2p": 84, "N 2p": 8, "O 2p": 4, "Cl 3p": 2, "the rest": 1}, "shares_within_0.3_eV_of_the_conduction_band_bottom_percent": {"C 2p": 80, "O 2p": 14, "Cl 3p": 1, "N 2p": 1, "the rest": 4}, "shares_of_the_highest_filled_state_percent": {"C 2p": 86, "N 2p": 8, "O 2p": 3, "Cl 3p": 1, "the rest": 1}, "shares_of_the_lowest_empty_state_percent": {"C 2p": 81, "O 2p": 14, "the rest": 4}}, "ground_state": {"method": "r²SCAN+rVV10", "program": "our DFT code", "energy_above_hull_meV_per_atom": 272, "magnetic_order": "none"}, "notes_on_the_results": {"notes": ["The remaining notes are on the crystal's structure and ground state.", "Its volume ends 8% smaller than in the measured structure from which it began. The calculation leaves out thermal and zero-point expansion."]}, "run_times": {"this_property": ["Our DFT code, r²SCAN+rVV10 single point with density of states (74 atoms, 36 k-points, 315-point k-mesh for the density of states): 5.9 min on 16 vCPUs (Intel Xeon)."]}}